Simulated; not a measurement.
{"material": "A free film of tetragonal (P4₂/nmc) ZrO2 with (101) faces, 6 layers of cations thick, in a 1×2 cell, at its crystal's own lattice, bare, doped with 1 × (2 La for Zr and 1 O vacancy) in the cell", "series": ["A free film of tetragonal (P4₂/nmc) ZrO2 with (101) faces, 6 layers of cations thick, at its crystal's own lattice, bare, doped with 1 × (2 La for Zr and 1 O vacancy) in the cell. What changes is the cell, in which a larger one dilutes the dopants.", "A free film of tetragonal (P4₂/nmc) ZrO2 with (101) faces, 6 layers of cations thick, in a 1×2 cell, at its crystal's own lattice, bare, doped with 1 × (a dopant's neutral group) in the cell. What changes is the dopant.", "A free film of a compound in the phase tetragonal (P4₂/nmc) with (101) faces, 6 layers of cations thick, in a 1×2 cell, at its crystal's own lattice, bare, doped with 1 × (2 La for the host's cation and 1 O vacancy) in the cell. What changes is the compound.", "A free film of ZrO2, 6 layers of cations thick, with 8 in each, at its crystal's own lattice, doped with 1 × (2 La for Zr and 1 O vacancy) in the cell. What changes is the phase and its face."], "method": "Plane-wave PAW DFT in VASP 6.6.1, with static nuclei and a 600 eV cutoff, on a neutral periodic film of Zr46La2O95 with 14 Å of vacuum and a dipole correction. It was cut from the crystal's r²SCAN+rVV10 structure (indexed on a cell of 3.595, 3.595 and 5.204 Å at 90.0°, 90.0° and 90.0°), with a face of 7.189 × 14.550 Å at 60.4°. Energies are on a 1×1 k-mesh that is shifted off Γ. Levels are on a 2×1 one with Γ, which can miss a band's edge, and so are HSE06's energies, as differences from r²SCAN+rVV10's. One-shot HSE06 is HSE06's energy and levels on r²SCAN+rVV10's orbitals, without self-consistency. There is no vibrational energy, substrate or electrode. The cell has 48 cation sites, 8 in each layer, so the dopants aren't dilute. At each depth the learned potential PET-MAD, with an electrostatic term of ours, searched their sites and surroundings, from the undoped film's r²SCAN+rVV10 structure. The dopants stay in the named layers of cations, or for an anion beside them, and anything that only balances their charge may lie about a layer further. The middle is only 2 layers under a face's, so it isn't the bulk. It is both central layers, which dopants may share, so the sign of the vacuum's step there can depend on which the search took. r²SCAN+rVV10 relaxed the lowest few, with every atom free and steps from PET-MAD, and the other functionals' values are single points on the lowest that keeps the phase, or failing that the lowest. For the solution energy the undoped film takes up 2 cations of hexagonal La2O3 and gives off 2 cations of monoclinic ZrO2. By our own mark, a doped film keeps its phase if the bonds of the half of its cations that lie furthest from the dopants are, as vectors, within 0.16 Å of the undoped film's on average.", "known_errors": ["r²SCAN+rVV10's segregation energies, against 4 estimated from annealed surfaces (Y in ZrO2 and Al2O3, Ca in MgO and Mg in Al2O3): 143% off on average (our mark is 50%), and 3 are too large in size; 4 of 4 have the right sign. This missed our marks. Their trends across dopants, and the solution energies, are unchecked.", "The crystals' ionisation energies in HSE06, one-shot or self-consistent, against 9 from photoemission on oxides and GaN: 7% off on average (our mark is 10%), and 3 are too large in size; the changes between them are 71% off (mark 50%), and 24 of 27 go the right way. This missed our marks.", "A search with twice the effort, from another seed, found a lower form, by over 0.05 eV a cell, in 3 of 35 of the dopants' depths that keep their phase. The largest gain was 1.05 eV a cell, or 70% of their mean solution energy.", "In PBEsol, Quantum ESPRESSO's energies for each area differ from VASP's by 1.1% on average, in 82 of our bare films.", "On average over the 319 of our bare ZrO2 films that had both, one-shot HSE06 differs from self-consistent HSE06 by 0.2% in the energy for each area, +0.05 eV (+0.6%) in the ionisation energy and +0.12 eV (+2.4%) in the gap.", "A dopant's own empty level may be further off. One-shot gaps are wider than self-consistent ones by 10% in TiO2, 32% in CeO2, and within 5% of them in our other compounds that had both.", "A doped film often has several nearly tied forms, and which is lowest can change the vacuum's step by 1 eV, or as much as its whole size."], "doubts": ["Some of these results are doubtful; see the notes after them."], "thickness_at_the_crystal's_density_nm": 1.77, "segregation_energy_eV_per_La": {"about": "The film's energy with the dopants there, over that with them in its middle.", "in the top layer": {"r²SCAN+rVV10": -1.722, "r²SCAN": -1.698, "PBEsol": -1.53, "LDA": -1.58, "one-shot HSE06": -1.681, "methods_agree_on_the_sign": "yes"}, "in the second layer": {"r²SCAN+rVV10": -0.717, "r²SCAN": -0.728, "PBEsol": -0.646, "LDA": -0.613, "one-shot HSE06": -0.72, "methods_agree_on_the_sign": "yes"}}, "about_the_edges": "Against the vacuum beside each face. The film's own edges are its last filled and first empty levels, wherever in the film they lie.", "the_undoped_film's_own_edges_eV": {"r²SCAN+rVV10": {"top": {"ionisation_energy": 7.34, "electron_affinity": 2.87}, "bottom": {"ionisation_energy": 7.34, "electron_affinity": 2.87}, "gap": 4.47}, "one-shot HSE06": {"top": {"ionisation_energy": 8.07, "electron_affinity": 2.39}, "bottom": {"ionisation_energy": 8.07, "electron_affinity": 2.38}, "gap": 5.68}}, "about_the_sites": "Coordinations are Hoppe's effective ones, with their weighted bond lengths, and charges are Bader's. A vacancy's place is the undoped film's O site that is left over when the others are paired with the doped film's anions. Those often move so that two or more sites share the vacancy, and another of them, a few Å away, could then as well have been given.", "with_the_dopants": {"in the top layer": {"search": "PET-MAD relaxed 801 starts, of which 1 left the phase, and r²SCAN+rVV10 relaxed 3. Of PET-MAD's starts, 5 came from the forms that like dopants or hosts take. The others ended +0.17 and +0.22 eV from this one.", "r²SCAN+rVV10_change_in_the_bonds_far_from_them_A": 0.04, "that_change_in_each_layer_from_the_top_A": [0.45, 0.23, 0.09, 0.04, 0.03, 0.04], "solution_energy_eV_per_La": {"r²SCAN+rVV10": -1.341, "r²SCAN": -1.365, "PBEsol": -1.341, "LDA": -1.369, "one-shot HSE06": -1.457, "methods_agree_on_the_sign": "yes"}, "change_from_the_undoped_film_in_the_top's_vacuum_over_the_bottom's_eV": {"r²SCAN+rVV10": -0.67, "r²SCAN": -0.67, "PBEsol": -0.64, "LDA": -0.65}, "the_film's_own_edges_eV": {"r²SCAN+rVV10": {"top": {"ionisation_energy": 6.66, "electron_affinity": 2.15}, "bottom": {"ionisation_energy": 7.33, "electron_affinity": 2.82}, "gap": 4.51}, "one-shot HSE06": {"top": {"ionisation_energy": 7.39, "electron_affinity": 1.66}, "bottom": {"ionisation_energy": 8.06, "electron_affinity": 2.33}, "gap": 5.73}}, "r²SCAN+rVV10_sites": [{"what": "La", "depth_under_the_top_layer_A": -0.18, "coordination": 6.9, "bond_A": 2.459, "bader_charge_e": 2.17}, {"what": "La", "depth_under_the_top_layer_A": -0.11, "distances_to_those_before_A": [7.19], "coordination": 6.8, "bond_A": 2.447, "bader_charge_e": 2.17}, {"what": "O vacancy", "depth_under_the_top_layer_A": 0.75, "distances_to_those_before_A": [4.36, 4.08]}]}, "in the second layer": {"search": "PET-MAD relaxed 867 starts, of which 7 left the phase, and r²SCAN+rVV10 relaxed 3. Of PET-MAD's starts, 6 came from the forms that like dopants or hosts take. The others ended +0.01 and +0.11 eV from this one.", "r²SCAN+rVV10_change_in_the_bonds_far_from_them_A": 0.05, "that_change_in_each_layer_from_the_top_A": [0.46, 0.3, 0.12, 0.05, 0.04, 0.05], "solution_energy_eV_per_La": {"r²SCAN+rVV10": -0.336, "r²SCAN": -0.395, "PBEsol": -0.457, "LDA": -0.402, "one-shot HSE06": -0.496, "methods_agree_on_the_sign": "yes"}, "change_from_the_undoped_film_in_the_top's_vacuum_over_the_bottom's_eV": {"r²SCAN+rVV10": -0.85, "r²SCAN": -0.85, "PBEsol": -0.78, "LDA": -0.78}, "the_film's_own_edges_eV": {"r²SCAN+rVV10": {"top": {"ionisation_energy": 6.47, "electron_affinity": 2.42}, "bottom": {"ionisation_energy": 7.32, "electron_affinity": 3.27}, "gap": 4.05}, "one-shot HSE06": {"top": {"ionisation_energy": 7.2, "electron_affinity": 1.95}, "bottom": {"ionisation_energy": 8.05, "electron_affinity": 2.8}, "gap": 5.25}}, "r²SCAN+rVV10_sites": [{"what": "La", "depth_under_the_top_layer_A": 3.02, "coordination": 7.8, "bond_A": 2.44, "bader_charge_e": 2.15}, {"what": "La", "depth_under_the_top_layer_A": 3.0, "distances_to_those_before_A": [3.68], "coordination": 7.9, "bond_A": 2.432, "bader_charge_e": 2.15}, {"what": "O vacancy", "depth_under_the_top_layer_A": 0.81, "distances_to_those_before_A": [4.07, 4.13]}]}, "in the middle": {"search": "PET-MAD relaxed 975 starts, of which 517 left the phase, and r²SCAN+rVV10 relaxed 6. Of PET-MAD's starts, 6 came from the forms that like dopants or hosts take. The others ended -0.08 (out of the phase), +0.03, +0.05, +0.13 (out of the phase) and +0.21 eV from this one.", "r²SCAN+rVV10_change_in_the_bonds_far_from_them_A": 0.11, "that_change_in_each_layer_from_the_top_A": [0.08, 0.09, 0.18, 0.28, 0.17, 0.17], "solution_energy_eV_per_La": {"r²SCAN+rVV10": 0.381, "r²SCAN": 0.333, "PBEsol": 0.189, "LDA": 0.211, "one-shot HSE06": 0.223, "methods_agree_on_the_sign": "yes"}, "change_from_the_undoped_film_in_the_top's_vacuum_over_the_bottom's_eV": {"r²SCAN+rVV10": 0.11, "r²SCAN": 0.11, "PBEsol": 0.1, "LDA": 0.1}, "the_film's_own_edges_eV": {"r²SCAN+rVV10": {"top": {"ionisation_energy": 7.27, "electron_affinity": 2.88}, "bottom": {"ionisation_energy": 7.16, "electron_affinity": 2.77}, "gap": 4.39}, "one-shot HSE06": {"top": {"ionisation_energy": 8.01, "electron_affinity": 2.39}, "bottom": {"ionisation_energy": 7.89, "electron_affinity": 2.27}, "gap": 5.62}}, "r²SCAN+rVV10_sites": [{"what": "La", "depth_under_the_top_layer_A": 8.96, "coordination": 7.7, "bond_A": 2.424, "bader_charge_e": 2.15}, {"what": "La", "depth_under_the_top_layer_A": 5.95, "distances_to_those_before_A": [3.65], "coordination": 7.8, "bond_A": 2.423, "bader_charge_e": 2.15}, {"what": "O vacancy", "depth_under_the_top_layer_A": 8.31, "distances_to_those_before_A": [4.28, 4.26]}]}}, "r²SCAN+rVV10_structure_with_the_dopants_in_the_top_layer": {"cell_A": [[7.189, 0.0, 0.0], [7.189, 12.649, 0.0], [0.0, 0.0, 31.0]], "fractional_positions": {"O": "0.0255 0.1568 0.7740; 0.6273 0.1124 0.7672; 0.1188 0.6353 0.7625; 0.0826 0.8849 0.7610; 0.6582 0.8867 0.7551; 0.6516 0.5982 0.7538; 0.0583 0.3925 0.7532; 0.6443 0.3944 0.7532; 0.2577 0.9900 0.7146; 0.2742 0.4750 0.7118; 0.2829 0.1964 0.7100; 0.8110 0.7041 0.7065; 0.2873 0.7061 0.7063; 0.8124 0.1910 0.7051; 0.7894 0.9965 0.7020; 0.9203 0.3232 0.6711; 0.9530 0.5214 0.6671; 0.4987 0.5244 0.6666; 0.9357 0.8159 0.6662; 0.4405 0.3067 0.6660; 0.4418 0.8122 0.6635; 0.4677 0.0344 0.6575; 0.9730 0.0420 0.6421; 0.1173 0.6332 0.6284; 0.6136 0.6397 0.6197; 0.5927 0.1472 0.6167; 0.0945 0.1665 0.6154; 0.1324 0.3658 0.6107; 0.6269 0.3685 0.6102; 0.6492 0.8640 0.6092; 0.1354 0.8595 0.6087; 0.2641 0.4783 0.5727; 0.2810 0.9805 0.5722; 0.7740 0.4755 0.5692; 0.7775 0.9786 0.5678; 0.3107 0.6852 0.5655; 0.8169 0.6899 0.5652; 0.7990 0.1985 0.5610; 0.3027 0.2023 0.5564; 0.4466 0.8052 0.5272; 0.9491 0.8053 0.5243; 0.9355 0.3113 0.5221; 0.4376 0.3153 0.5209; 0.9876 0.0267 0.5139; 0.4673 0.5251 0.5137; 0.9715 0.5270 0.5136; 0.4768 0.0261 0.5135; 0.6026 0.6411 0.4767; 0.1159 0.1415 0.4753; 0.6184 0.1412 0.4753; 0.1062 0.6398 0.4753; 0.6478 0.8529 0.4683; 0.1494 0.8551 0.4679; 0.1405 0.3585 0.4656; 0.6428 0.3591 0.4641; 0.7862 0.9687 0.4299; 0.2873 0.9700 0.4287; 0.2750 0.4717 0.4275; 0.7732 0.4747 0.4270; 0.3051 0.6888 0.4185; 0.8027 0.6880 0.4184; 0.3224 0.1887 0.4183; 0.8231 0.1879 0.4180; 0.9414 0.8018 0.3806; 0.4395 0.8020 0.3802; 0.9595 0.3028 0.3797; 0.4574 0.3023 0.3797; 0.9888 0.0165 0.3722; 0.4887 0.0199 0.3718; 0.4732 0.5216 0.3707; 0.9780 0.5200 0.3702; 0.1327 0.1319 0.3329; 0.6046 0.6336 0.3321; 0.6351 0.1329 0.3320; 0.1019 0.6348 0.3313; 0.6374 0.8523 0.3236; 0.6609 0.3530 0.3232; 0.1337 0.8503 0.3223; 0.1684 0.3507 0.3219; 0.2721 0.9640 0.2869; 0.8023 0.4647 0.2864; 0.7660 0.9661 0.2855; 0.3043 0.4668 0.2850; 0.8385 0.1828 0.2783; 0.3416 0.1764 0.2782; 0.7993 0.6831 0.2779; 0.3077 0.6777 0.2773; 0.4769 0.2920 0.2365; 0.9415 0.7926 0.2363; 0.9790 0.2933 0.2362; 0.4381 0.7937 0.2360; 0.9584 0.0167 0.2286; 0.0112 0.5170 0.2281; 0.4485 0.0118 0.2265; 0.5310 0.5119 0.2260", "Zr": "0.9490 0.0529 0.7447; 0.9517 0.2856 0.7369; 0.4336 0.5521 0.7336; 0.9618 0.5508 0.7335; 0.9662 0.7937 0.7321; 0.5020 0.0381 0.7282; 0.2856 0.2166 0.6422; 0.2907 0.4581 0.6409; 0.2937 0.9621 0.6391; 0.7841 0.7177 0.6389; 0.7841 0.2117 0.6387; 0.2898 0.7137 0.6382; 0.7973 0.9649 0.6354; 0.7891 0.4597 0.6345; 0.6245 0.6285 0.5435; 0.1223 0.1295 0.5435; 0.6223 0.3772 0.5426; 0.1250 0.3762 0.5424; 0.6212 0.1290 0.5422; 0.6249 0.8790 0.5422; 0.1210 0.8795 0.5418; 0.1272 0.6231 0.5416; 0.9642 0.7896 0.4475; 0.9614 0.2887 0.4473; 0.4650 0.7878 0.4471; 0.4639 0.0415 0.4470; 0.4591 0.2906 0.4470; 0.4574 0.5394 0.4470; 0.9588 0.5394 0.4469; 0.9656 0.0406 0.4469; 0.3062 0.9522 0.3531; 0.7925 0.4528 0.3528; 0.8057 0.9503 0.3517; 0.7837 0.7032 0.3514; 0.2960 0.4511 0.3513; 0.2852 0.7024 0.3512; 0.8118 0.2049 0.3512; 0.3128 0.2034 0.3509; 0.6652 0.1164 0.2600; 0.1052 0.6171 0.2596; 0.1656 0.1114 0.2592; 0.6144 0.6122 0.2588; 0.6113 0.8691 0.2562; 0.6539 0.3698 0.2558; 0.1139 0.8690 0.2558; 0.1508 0.3700 0.2554", "La": "0.4479 0.2961 0.7422; 0.4517 0.8013 0.7399"}}, "notes_on_the_results": {"doubts": ["The film with the dopants in the middle is only metastable. Another, in which the bonds far from them change by 0.22 Å, lies 0.08 eV a cell lower in r²SCAN+rVV10. No barrier towards the lower film was calculated, so this one may only rest on a shoulder on the way there.", "The undoped film may have such a lower form too, whether or not its own record has found one, so this doesn't show that the dopants cause it."]}, "run_times": ["a crystal's r²SCAN+rVV10 relaxation in VASP, with steps from PET-MAD, 2 runs (12 atoms): 274 to 305 s each on 16 vCPUs (AMD EPYC).", "a search of the faces with the learned potential PET-MAD, 4 runs (72 to 144 atoms): 197 to 1,088 s each on 16 vCPUs (Intel Xeon).", "a film's r²SCAN+rVV10 relaxation in VASP, with steps from PET-MAD (72 atoms): 2,153 s on 16 vCPUs (AMD EPYC).", "a film's r²SCAN+rVV10 relaxation in VASP, with steps from PET-MAD, 16 runs (143 to 144 atoms): 1,927 to 7,359 s each on 32 vCPUs (AMD EPYC, Intel Xeon).", "a search of the dopants' sites with the learned potential PET-MAD, 12 runs (143 atoms): 566 to 2,084 s each on 32 vCPUs (AMD EPYC, Intel Xeon).", "a search of the dopants' sites with the learned potential PET-MAD, 6 runs (143 atoms): 155 to 269 s each on 8 vCPUs (AMD EPYC, Intel Xeon).", "a film's single points in VASP, in r²SCAN+rVV10, r²SCAN, PBEsol and the LDA, with Bader's charges by critic2, 4 runs (143 to 144 atoms): 5,615 to 9,308 s each on 32 vCPUs (AMD EPYC, Intel Xeon).", "a film's one-shot HSE06 single point in VASP, after one in r²SCAN+rVV10, 4 runs (143 to 144 atoms): 4,007 to 6,660 s each on 32 vCPUs (AMD EPYC, Intel Xeon).", "a crystal's single points in VASP, in r²SCAN+rVV10, r²SCAN, PBEsol and the LDA, with Bader's charges by critic2, 2 runs (5 to 24 atoms): 186 to 411 s each on 8 vCPUs (AMD EPYC).", "a crystal's one-shot HSE06 single point in VASP, after one in r²SCAN+rVV10 (24 atoms): 273 s on 16 vCPUs (AMD EPYC).", "a crystal's r²SCAN+rVV10 relaxation in VASP, with steps from PET-MAD (5 atoms): 461 s on 8 vCPUs (AMD EPYC).", "a crystal's one-shot HSE06 single point in VASP, after one in r²SCAN+rVV10, 2 runs (5 to 12 atoms): 155 to 197 s each on 8 vCPUs (AMD EPYC).", "a crystal's single points in VASP, in r²SCAN+rVV10, r²SCAN, PBEsol and the LDA, with Bader's charges by critic2 (12 atoms): 179 s on 16 vCPUs (AMD EPYC)."]}